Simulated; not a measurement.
{"formula": "PtSnS3", "space_group": "Pnma", "property": "orbital make-up of the electronic states", "method": {"name": "r²SCAN+rVV10, with Löwdin's projections of the states", "program": "our DFT code", "known_error": "In our tests on 61 crystals, our DFT code and VASP agreed within 0.05 eV on a centre and 1 point on a share nine times in ten, but another choice of orbitals often changes a share by 10 to 60% of itself, and typically moves a centre by 0.1 eV, or by 0.3 for an early metal's d and 0.7 for a metal's p."}, "notes": ["Our DFT code projects the states on free atoms' orbitals, made orthogonal by Löwdin's method, and our own script averages over energy, so counts and shares are approximate.", "A shell's centre is the mean energy of the middle 80% of its filled states, over all its element's atoms, and its marks are the means around their 10% and 90% points. Its count includes its share of the bonds, so a formally empty shell has one too.", "Energies are from the Fermi level, and states are counted down to −12 eV, or −17 for Sn 5s, Sn 5p and S 3p. A shell may have gaps between its marks, so its centre is a mean and needn't be a level. Weight in a distant band can pull a mark far out, and the centre too.", "Densities of states are of both spins, and are converged to about 5%, except beside narrow peaks and in dips. Those at the Fermi level are averaged over about 0.1 eV, so beside a steep edge they take in its tail.", "The rest of the states lies in shells that aren't named, such as most elements' outer s, or in no orbital, as between the atoms. Most metals' empty p shells aren't projected on, so their neighbours' counts and shares take in part of that weight.", "These states are calculated without spin–orbit coupling, which would split Pt 5d and Sn 5p."], "caution": "The crystal's structure or ground state is in some doubt; see the notes after the results.", "structure": {"cell": {"a": 8.565, "b": 3.661, "c": 13.193}, "sites": [["Pt", "4c", 0.1607, 0.25, 0.0513], ["Sn", "4c", -0.0009, 0.25, 0.6698], ["S", "4c", 0.006, 0.25, 0.8993], ["S", "4c", 0.1792, 0.25, 0.4966], ["S", "4c", 0.2936, 0.25, 0.2096]], "relaxed_in": "r²SCAN+rVV10", "starting_structure": "a calculated one from the Open Quantum Materials Database"}, "values": {"filled_shells": {"Pt 5d": {"electrons_per_atom": 8.2, "centre_eV": -5.01, "lower_mark_eV": -7.1, "upper_mark_eV": -2.6}, "Sn 5s": {"electrons_per_atom": 1.8, "centre_eV": -5.9, "lower_mark_eV": -10.1, "upper_mark_eV": -1.1}, "Sn 5p": {"electrons_per_atom": 1.8, "centre_eV": null, "lower_mark_eV": null, "upper_mark_eV": -1.2}, "S 3p": {"electrons_per_atom": 4.5, "centre_eV": -4.17, "lower_mark_eV": -7.4, "upper_mark_eV": -1.6}}, "states_at_the_fermi_level_per_eV_per_atom": 0.065, "mean_states_per_eV_per_atom_in_ranges_from_the_fermi_level": {"−1.5 to 0 eV": 0.23, "−0.3 to 0 eV": 0.048, "0 to 0.3 eV": 0.21, "0 to 1.5 eV": 0.53}, "shares_at_the_fermi_level_percent": {"S 3p": 50, "Pt 5d": 23, "Sn 5s": 9, "Sn 5p": 9, "the rest": 9}, "states_at_the_fermi_level_per_eV_per_atom_of_its_element": {"Pt 5d": 0.075, "Sn 5s": 0.03, "Sn 5p": 0.029, "S 3p": 0.054}}, "ground_state": {"method": "r²SCAN+rVV10", "program": "our DFT code", "energy_above_hull_meV_per_atom": 101, "magnetic_order": "none"}, "notes_on_the_results": {"notes": ["Part of Sn 5p lies far down, among the s bands, which pull its lower mark down to −14.0 eV, and can pull its centre too, which comes out at −4.98 eV, so neither is given as a value.", "Within 1.5 eV of the Fermi level the density of states, per eV and atom and averaged over about 0.1 eV, is highest (0.81) at +1.25 eV. It stays above half of that from +0.83 to +1.43 eV. Within 1.5 eV of the Fermi level it is lowest (0.043) at −0.10 eV.", "The remaining notes are on the crystal's structure and ground state.", "The ground state's bands, in r²SCAN+rVV10, touch or overlap only slightly, and that functional can close a real gap."]}, "run_times": {"this_property": ["Our DFT code, r²SCAN+rVV10 single point with density of states (20 atoms, 120 k-points, 720-point k-mesh for the density of states): 62 s on 16 vCPUs (AMD EPYC)."]}}